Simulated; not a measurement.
{"formula": "TiSn(PO4)2", "space_group": "P2_1/m", "property": "band gap", "method": {"name": "HSE06, without phonons or spin–orbit coupling, but for the values that name the coupling", "program": "dft", "known_error": "In our tests on 25 oxides of early transition metals to which it gave 2 to 4 eV, HSE06 missed the measured gap, mostly an edge of absorption, by 0.4 eV on average, and was usually too wide."}, "notes": ["HSE06's band edges were sought on its k-mesh, at points where the ground state's bands lie at or near their edges, and where its own levels pointed to a narrower gap. So a place that symmetry doesn't fix is usually taken from those bands, and is only rough.", "The change that spin–orbit coupling makes to the gap is from HSE06 made self-consistent with it.", "Coordinates of k are in the reciprocal axes of the conventional cell."], "caution": "The crystal's structure or ground state is in some doubt; see the notes after the results.", "values": {"band_gap_eV": 3.02, "gap_type": "indirect", "valence_top_at": "zone-boundary point k = (0.5, 0.5, 0)", "conduction_bottom_at": "zone-boundary point k = (0.5, 0, −0.5)", "least_direct_gap_eV": 3.09, "least_direct_gap_at": "near k = (0.5, 0.42, 0)", "band_gap_with_spin_orbit_eV": 3.01, "least_direct_gap_with_spin_orbit_eV": 3.08}, "structure": {"cell": {"a": 4.938, "b": 6.234, "c": 10.35, "beta": 99.55}, "sites": [["Ti", "2e", 0.1577, 0.25, 0.2037], ["Sn", "2e", 0.2803, 0.25, 0.6764], ["P", "2e", 0.7972, 0.25, 0.38], ["P", "2e", 0.8794, 0.25, 0.8985], ["O", "2e", 0.1673, 0.25, 0.8654], ["O", "2e", 0.4865, 0.25, 0.331], ["O", "2e", 0.8607, 0.25, 0.5253], ["O", "2e", 0.901, 0.25, 0.05], ["O", "4f", 0.0642, 0.5674, 0.6899], ["O", "4f", 0.281, 0.5451, 0.1549]], "relaxed_in": "r²SCAN+rVV10", "starting_structure": "a calculated one from the Materials Project"}, "ground_state": {"method": "r²SCAN+rVV10", "program": "dft", "energy_above_hull_meV_per_atom": 68, "band_gap_eV": 2.17, "band_gap_with_spin_orbit_eV": 2.17, "magnetic_order": "none"}, "notes_on_the_results": {"notes": ["The remaining notes are on the crystal's structure and ground state.", "The crystal's relaxation moved far from the starting structure.", "The crystal's strongest bonds, judged by their lengths, formed layers before its relaxation, and now form a three-dimensional network."]}, "run_times": {"this_property": ["HSE06 single point with band energies, 2 runs (24 atoms): 16 s (18 k-points, bands at 3 k-points) and 19 s (30 k-points, bands at 8 k-points) on 16 vCPUs (AMD EPYC).", "HSE06+SOC single point with band energies (24 atoms, 18 k-points, bands at 3 k-points): 54 s on 32 vCPUs (AMD EPYC).", "Together these used 38 vCPU-minutes."]}}